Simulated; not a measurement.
{"formula": "BaGeTeO6", "space_group": "P312", "property": "Raman spectrum", "method": {"name": "harmonic modes at Γ, from force constants, Born charges and Raman tensors by perturbation theory in r²SCAN, with Placzek's formula for a powder's areas at 532 nm and 300 K, off resonance", "program": "The DFT code, with our own scripts for the modes, their symmetries and their areas", "known_error": "In our tests on 40 insulators, half of 110 measured Raman lines were met within 1.4%, and nine in ten within 7%; the line of largest area was the one that is measured strongest in 8 of 10 crystals (whose spectra we took from memory), and no efficiency was set against a measured one."}, "notes": ["Strongest means of largest area. Widths aren't calculated, and a narrow line may stand taller.", "Only a few kinds of bond are examined in naming a mode's motion, so it may also stretch others.", "Stability away from Γ wasn't calculated.", "The values leave out spin–orbit coupling.", "The remaining notes are on the crystal's structure and ground state.", "The gap in r²SCAN is typically 20 to 30% too narrow, by our tests."], "structure": {"cell": {"a": 5.11, "c": 5.848}, "sites": [["Ba", "1a", 0, 0, 0], ["Ge", "1d", "1/3", "2/3", 0.5], ["Te", "1f", "2/3", "1/3", 0.5], ["O", "6l", 0.0039, 0.3885, 0.6856]], "relaxed_in": "r²SCAN", "starting_structure": "a calculated one, made by putting other elements into a structure from the Materials Project or the Crystallography Open Database and relaxing it with the learned potential PET-OMat"}, "values": {"lines_allowed_by_symmetry": 11, "strongest_line_cm-1": 712, "strongest_line_percent_of_area": 81, "strongest_line_efficiency_1e-9_per_cm_per_sr": 270, "total_efficiency_1e-9_per_cm_per_sr": 330, "lines": [{"frequency_cm-1": 93, "symmetry": "E", "area_percent_of_strongest": "<1", "kinetic_energy_and_motion": "Ba 68%"}, {"frequency_cm-1": 220, "symmetry": "E", "area_percent_of_strongest": 8, "kinetic_energy_and_motion": "O 99%"}, {"frequency_cm-1": 302, "symmetry": "A1", "area_percent_of_strongest": 1, "kinetic_energy_and_motion": "O 100%"}, {"frequency_cm-1": 316, "symmetry": "E", "area_percent_of_strongest": "<1", "kinetic_energy_and_motion": "O 82%"}, {"frequency_cm-1": 348, "symmetry": "E", "area_percent_of_strongest": 2, "kinetic_energy_and_motion": "Ge 60%, Te 33%"}, {"frequency_cm-1": 445, "symmetry": "E", "area_percent_of_strongest": 2, "kinetic_energy_and_motion": "O 93%; stretches Ge–O"}, {"frequency_cm-1": 520, "symmetry": "E", "area_percent_of_strongest": 2, "kinetic_energy_and_motion": "O 89%; stretches Ge–O and Te–O"}, {"frequency_cm-1": 586, "symmetry": "E", "area_percent_of_strongest": 2, "kinetic_energy_and_motion": "O 100%; stretches Te–O"}, {"frequency_cm-1": 656, "symmetry": "A1", "area_percent_of_strongest": 1, "kinetic_energy_and_motion": "O 100%; stretches Ge–O"}, {"frequency_cm-1": 705, "symmetry": "E", "area_percent_of_strongest": 3, "kinetic_energy_and_motion": "O 96%; stretches Te–O"}, {"frequency_cm-1": 712, "symmetry": "A1", "area_percent_of_strongest": 100, "kinetic_energy_and_motion": "O 100%; stretches Te–O"}], "optical_modes_by_where_symmetry_allows_them": {"Raman": "3A1", "infrared": "5A2", "Raman and infrared": "8E"}, "mean_electronic_permittivity": 3.24}, "ground_state": {"method": "r²SCAN", "program": "dft", "energy_above_hull_meV_per_atom": 0, "magnetic_order": "none"}, "notes_on_the_results": {"notes": ["In the vibration at 712 cm⁻¹, with the largest move of an atom taken as 0.1 Å, the first-order changes of length include +0.09 Å for Te–O (1.93 Å long) and −0.08 Å for Ba–O (2.70 Å long).", "Polar modes are given at their transverse frequencies, with only the Raman area that is scattered within about 15 cm⁻¹ of those. Their longitudinal and oblique waves scatter at other frequencies, up to 734 cm⁻¹, and are left out of the lines, the total and the shares."]}, "run_times": {"this_property": ["r²SCAN DFPT Γ-point phonons, permittivity and Born charges with their ground state (9 atoms, 81 k-points, further k-points of its own for the field's response): 20 s on 16 vCPUs (AMD EPYC).", "r²SCAN DFPT Raman tensors and χ⁽²⁾ with their ground state (9 atoms, 3×3×3 k-mesh, 4×4×4 k-mesh for the density and further k-points of its own for the field's response): 18 s on 16 vCPUs (AMD EPYC).", "Together these used 10 vCPU-minutes."]}}